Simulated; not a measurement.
{"formula": "C12H8N4O14Pr2", "space_group": "C2/c", "property": "band gap under pressure", "method": {"name": "r²SCAN+rVV10, from cells of slightly less and more volume with the shape and atoms relaxed, at 0 K", "program": "our DFT code", "known_error": "In our tests of r²SCAN on nine mostly stiff crystals without moments, the gap's dE/d ln V was on average 1.0 eV from the measured one and its dE/dP 7 meV per GPa, though a soft crystal's error per GPa can be many times that; none of those tests used our PAW files with 4f in the core."}, "notes": ["Its molecules, chains or layers are only weakly bound to one another, so the modulus, and any slope per GPa, is rough.", "With 4f held in the core, the band edges are those of the other electrons, and the real crystal may have a 4f level between them.", "The remaining notes are on the crystal's structure and ground state.", "Pr is calculated as trivalent, with its 4f electrons held in the core, so their moment and levels are left out. Its PAW file is pslibrary's, regenerated with an added f projector that was set by agreement with VASP.", "Pr's filled 4f level can really lie above the anions' bands, and narrow the gap greatly.", "The gap in r²SCAN+rVV10 is usually too narrow, unless a real 4f level lies inside it."], "values": {"gap_slope_with_pressure_meV_per_GPa": -130, "gap_slope_with_log_volume_eV": 3.1, "least_direct_gap_slope_with_log_volume_eV": 3.1, "hydrostatic_bulk_modulus_GPa": 23.8}, "structure": {"cell": {"a": 21.189, "b": 6.823, "c": 13.26, "beta": 103.52}, "sites": [["Pr", "8f", 0.1497, 0.0681, 0.1184], ["C", "8f", 0.0035, 0.0729, 0.9564], ["C", "8f", 0.0899, 0.47, 0.2669], ["C", "8f", 0.133, 0.3845, 0.4284], ["C", "8f", 0.1388, 0.2331, 0.3612], ["C", "8f", 0.1575, 0.4212, 0.5408], ["C", "8f", 0.1699, 0.038, 0.3784], ["O", "8f", 0.046, 0.1098, 0.613], ["O", "8f", 0.0594, 0.1424, 0.9639], ["O", "8f", 0.1587, 0.4037, 0.0699], ["O", "8f", 0.1705, 0.0585, 0.7966], ["O", "8f", 0.1761, 0.2803, 0.6021], ["O", "8f", 0.1936, 0.026, 0.9673], ["O", "8f", 0.2348, 0.3899, 0.8026], ["N", "8f", 0.1014, 0.469, 0.8658], ["N", "8f", 0.112, 0.29, 0.2609], ["H", "8f", 0.0666, 0.4382, 0.7025], ["H", "8f", 0.0877, 0.3378, 0.8923], ["H", "8f", 0.2179, 0.3937, 0.7273], ["H", "8f", 0.2128, 0.2717, 0.8207]], "relaxed_in": "r²SCAN+rVV10", "starting_structure": "a measured one from the Crystallography Open Database"}, "ground_state": {"method": "r²SCAN+rVV10", "program": "our DFT code", "energy_above_hull_meV_per_atom": 118, "band_gap_eV": 3.67, "magnetic_order_without_4f_moments": "none"}, "notes_on_the_results": {"notes": ["With 2% less and more volume (steps of 0.02 in ln V), and the shape and atoms relaxed, the pressure changes by +0.52 and −0.43 GPa, which is a bulk modulus of 23.8 GPa. Each 1% of volume changes a by 0.75%, b by 0.10% and c by 0.35%, and the angles too.", "The r²SCAN+rVV10 gap changes by −60 meV when squeezed and by +63 meV when stretched, so dE/d ln V is 3.10 eV and dE/dP is −130.4 meV per GPa.", "The gap stays direct, so the least direct gap has nearly the same slope."]}, "run_times": {"this_property": ["Our DFT code, r²SCAN+rVV10 relaxation in a fixed cell, 9 runs (80 atoms, 48 k-points): from 32 s (1 step) to 4.2 min (9 steps) on 16 vCPUs (Intel Xeon), summing to 21 min.", "Our DFT code, r²SCAN+rVV10 single point with band energies, 3 runs (80 atoms, 12 k-points): from 25 s (bands at 17 k-points) to 41 s (bands at 38 k-points) on 16 vCPUs (Intel Xeon), summing to 99 s.", "Together these used 6.1 vCPU-hours."]}}